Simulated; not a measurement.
{"formula": "Ti2Fe3Sn", "space_group": "P6_3/mmc", "property": "optical response and colour of a metal", "method": {"name": "r²SCAN", "program": "dft", "known_error": "In our tests on 21 metals, its reflectance near 633 nm missed the measured one by 4 percentage points in the median, but by 19 to 28 in copper, TiN and AuAl₂, and in an earlier test by 38 in VN."}, "notes": ["The spectrum is that of independent particles, without local fields or spin–orbit coupling. The free electrons' damping isn't calculated, but taken as 0.1 eV. The transitions between bands are smeared by 0.1 eV, and their lifetimes, which would smooth peaks and dips, are left out.", "A reflectance is a flat surface's at normal incidence, and the colour is that of its mirror reflection in daylight. They and ε are means over polarisations. The film is free-standing and has that mean ε, and the sunlight is AM1.5G. The sphere is far smaller than the wavelength, and a value for a range is a mean over photon energy.", "These are the figures of the magnetic order that is given, and can change much with that order. The plasma energy and colour can be far off if the moments are false.", "The lowest plasmon is taken as the first energy at which ε₁ rises through zero with an ε₂ under 2, or under 5 if that zero is sharp. The strongest peak of energy loss can lie far higher. Over 8 eV ε₁ often grazes zero, so the plasmon can be many eV wide, and another zero could have counted. Its energy hasn't been tested against measurement.", "The remaining notes are on the crystal's structure and ground state.", "r²SCAN puts the magnetic metals Cr, Fe and Co too low in energy beside many of their compounds, so one that has been made can seem unstable, most of all where that element is among its competing phases.", "r²SCAN can give a metal moments that are too large, or that the real one lacks, and can choose the wrong order."], "structure": {"cell": {"a": 4.953, "c": 8.426}, "sites": [["Ti", "4f", "1/3", "2/3", 0.0696], ["Fe", "6h", 0.8246, 0.6492, 0.25], ["Sn", "2a", 0, 0, 0]], "relaxed_in": "r²SCAN", "starting_structure": "a guess, made by putting other elements into a known structure and scaling its cell"}, "values": {"unscreened_plasma_energy_of_free_electrons_eV": 2.46, "least_unscreened_plasma_energy_over_polarisations_eV": 2.13, "polarisation_of_plasmon_and_onset": "along c", "lowest_plasmon_eV": 17.11, "interband_onset_eV": null, "reflectance_percent": {"450 nm": 53, "550 nm": 54, "633 nm": 58, "650 nm": 58}, "permittivity_at_633_nm": {"ε1": -2.6, "ε2": 23}, "interband_ε2": {"0.5 eV": 70, "0.75 eV": 61, "1 eV": 48, "1.25 eV": 37, "1.5 eV": 31, "2 eV": 22, "3 eV": 16, "5 eV": 5.9}, "plasmonic_quality_−ε1/ε2_at_633_nm": 0.11, "colour_CIELAB": {"L*": 79, "a*": 2, "b*": 2, "C*": 2}, "sunlight_absorbed_by_an_opaque_piece_percent": 40, "daylight_through_a_10_nm_film_percent": 22, "width_of_hyperbolic_range_eV": 0.0, "absorption_of_a_small_sphere_in_water_um2_per_um3": {"400 to 700 nm": 14, "700 to 1350 nm": 4.2}, "mean_interband_ε2_from_800_to_2500_nm": 49}, "ground_state": {"method": "r²SCAN", "program": "dft", "energy_above_hull_meV_per_atom": 55, "magnetic_order": "ferrimagnetic"}, "notes_on_the_results": {"notes": ["The free electrons' plasma energy is 2.46 eV (2.1 across c and 3.0 along c). The plasmon is given for light polarised along c, where the crystal conducts best. That polarisation's ε₁ first rises through zero at 0.33 eV, but with an ε₂ of 101 that is too damped to count as a plasmon. The lowest zero that is sharp, or has little loss, is the plasmon at 17.11 eV.", "For light polarised along c, the ε₂ of the transitions between bands is already over 1 at 0.3 eV, the lowest energy that is looked at, so no onset is given. A clear window, in which it stays under 1 just above the plasmon, is looked for only where the plasmon lies under 5 eV.", "At 633 nm, depending on the polarisation, it reflects 60% across c and 54% along c, a contrast of 6 points.", "The absorption of a small sphere of it in water has no strong, clear peak between 0.5 and 5 eV, but rises to 83 μm² per μm³ by 5 eV. The sphere's plasmon needs ε₁ near −3.5 and a small ε₂.", "From 0.87 eV to 1.74 eV, ε₁ is negative for one polarisation and positive for another, and that is the widest of several such stretches. But to count as hyperbolic it has to be larger in size than ε₂ in both, and no such range is 0.05 eV wide. Within that stretch it comes nearest at 1.12 eV, where ε is 7.8 + 39i across c and −18 + 47i along c."]}, "run_times": {"this_property": ["r²SCAN single point with independent-particle optics (12 atoms, 600 k-points, 199 bands, k·p interpolation between the k-points, spin-polarised): 80 s on 16 vCPUs (AMD EPYC)."]}}